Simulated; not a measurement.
{"material": "amorphous Ge₂₅As₁₀Se₆₅", "nominal_atomic_percent": {"As": 10.0, "Ge": 25.0, "Se": 65.0}, "how_its_cells_were_made": "A learned potential (a NEP) cooled 6 melts of about 100 atoms (starting temperature 1200 K) at 0.7 K/ps, under 0.3 GPa, and another, PET-MAD, annealed them. VASP, in r²SCAN+rVV10 without spin, then relaxed each glass's atoms and volume at 0 K. The melts were cooled under a load, which was chosen to bring six trial glasses near their measured densities. So fast a quench leaves more disorder than a real glass has, and the composition may really crystallise or unmix.", "cells": 6, "density": {"method": "The volume that VASP's r²SCAN+rVV10 gave after the learned potential's quench.", "known_error": "It was about 4% under the measured density in 32 chalcogenide glasses and films.", "g_per_cm3": 4.17}, "thermal_conductivity": {"method": "Calculated by the harmonic theory of Allen and Feldman, in r²SCAN+rVV10 without spin, by our plane-wave PAW DFT code. That relaxed each cell's atoms again at its volume, to 0.003 eV/Å, and found its force constants by perturbation theory, at 300 eV and Γ. They were interpolated to 4×4×4 wavevectors, with the long-ranged forces of the Born charges. A mode's diffusivity sums its couplings to the others by the heat flux, and we gave that sum's delta function a Gaussian's standard deviation of 0.4 to 0.41 meV, which is four spacings of the lower half of the modes. The modes have Bose–Einstein statistics, and the structure is frozen at every temperature. Anharmonicity, the long free paths of sound waves, any electrons' heat and a film's interfaces are left out.", "known_error": "It usually reads low, and it failed its check on changes. For about 35 chalcogenide glasses and films at room temperature, it gave a median of about 0.75 of the measured value, and 0.6 to 1.15 for eight in ten. Most bulk selenides read about 0.7, as did Ge₂Sb₂Te₅, the best-measured film, while one laboratory's films and two Te-rich glasses mostly read high. It followed the changes among bulk Ge–Ga–Se glasses, but among like tellurides it did worse than assuming none. Other temperatures are unchecked, and many such glasses soften or crystallise below 600 K.", "numerical_tests": "In tests on about ten chalcogenide cells, another k-point moved the value at 300 K by up to 4%, and the recommended 500 eV by about 1% at most. Leaving out the Born charges' forces lowered it by 2 to 6%. VASP's force constants, with our own sum, gave 7% more in one cell. Twice the atoms moved GeSe₂'s by −1 ± 3%.", "cautions": ["Some of these results are doubtful; see the notes after them."], "at_300_k_w_per_m_k": 0.144, "its_standard_error_over_the_cells": 0.004, "by_cell_at_300_k_w_per_m_k": {"1": 0.136, "2": 0.146, "3": 0.139, "4": 0.161, "5": 0.14, "6": 0.145}, "thermal_diffusivity_at_300_k_mm2_per_s": 0.113, "by_temperature_w_per_m_k": {"100 K": 0.127, "150 K": 0.136, "200 K": 0.141, "250 K": 0.143, "300 K": 0.144, "400 K": 0.146, "500 K": 0.146, "600 K": 0.147}, "notes_on_the_results": {"cautions": ["In cell 4, some interpolated modes away from Γ are imaginary, and are left out."]}}, "minimum_thermal_conductivity": {"method": "Cahill and Pohl's formula, for comparison, with the speeds of sound from Voigt's averages of VASP's r²SCAN+rVV10 elastic constants. For those a learned potential proposed how the ions follow a strain.", "known_error": "It reads high. For about 35 chalcogenides, the value at 300 K was a median 1.3 times the measured one, and 1.1 to 2.1 for eight in ten. Such cells' Young's moduli average about 14% under the measured ones, so the speeds are probably a little low.", "longitudinal_and_transverse_speeds_km_per_s": [2.08, 1.14], "at_300_k_w_per_m_k": 0.24, "at_high_temperature_w_per_m_k": 0.25}, "thermodynamics": {"method": "Our harmonic sums over the same r²SCAN+rVV10 modes of our DFT code, at constant volume.", "known_error": "They weren't checked against measurements. They leave out anharmonicity, expansion, the glass transition and the configurational entropy.", "heat_capacity_j_per_g_k": {"100 K": 0.217, "150 K": 0.262, "200 K": 0.285, "250 K": 0.298, "300 K": 0.305, "400 K": 0.313, "500 K": 0.317, "600 K": 0.319}, "vibrational_entropy_at_300_k_j_per_k_and_mole_of_atoms": 40.1, "zero_point_energy_mev_per_atom": 28.4}, "vibrations": {"method": "Our sums over the same harmonic r²SCAN+rVV10 modes and Allen–Feldman diffusivities of our DFT code, with the cells pooled. A participation ratio is 1 where all atoms share a mode's energy equally.", "known_error": "They weren't checked against measurements. In four cells of various glasses, VASP's wavenumbers agreed within about 5 cm⁻¹ (root mean square). So small a cell describes the lowest band poorly, and overstates a localised mode's participation ratio.", "columns": ["per cent of the modes", "their mean diffusivity in mm²/s", "per cent of the conductivity at 300 K", "their mean participation ratio at Γ", "per cent of the infrared intensity at Γ, by the Born charges of every cell"], "by_wavenumber_per_cm": {"0 to 20": [2.8, 0.441, 11.5, 0.43, 0.2], "20 to 40": [7.9, 0.284, 21.0, 0.46, 0.7], "40 to 60": [9.5, 0.211, 18.6, 0.46, 1.2], "60 to 80": [10.5, 0.164, 16.0, 0.45, 1.8], "80 to 100": [10.2, 0.126, 11.8, 0.44, 2.7], "100 to 120": [8.5, 0.087, 6.8, 0.4, 3.1], "120 to 140": [5.2, 0.054, 2.5, 0.3, 1.4], "140 to 160": [2.4, 0.022, 0.5, 0.17, 1.4], "160 to 180": [1.0, 0.012, 0.1, 0.1, 1.3], "180 to 200": [4.5, 0.014, 0.6, 0.11, 4.2], "200 to 220": [5.5, 0.016, 0.8, 0.11, 8.6], "220 to 240": [6.0, 0.023, 1.2, 0.13, 16.3], "240 to 260": [6.3, 0.046, 2.4, 0.16, 22.5], "260 to 280": [6.6, 0.05, 2.7, 0.2, 13.8], "280 to 300": [6.5, 0.041, 2.1, 0.19, 10.5], "300 to 320": [5.5, 0.032, 1.4, 0.14, 9.0], "320 to 340": [1.1, 0.006, 0.1, 0.05, 1.3], "340 to 360": [0.1, 0.003, 0.0, 0.03, 0.2]}}, "dielectric_response": {"method": "Perturbation theory in r²SCAN+rVV10 by our DFT code, on one shifted k-point, with the ions' part from the harmonic modes at Γ. One soft mode can dominate that part in a cell, so these are medians over every cell.", "known_error": "These weren't checked against measurements, and defect levels in a quenched cell's gap can inflate them. In 99 chalcogenide cells the electronic constant was a median 6% above that of a method in VASP, and the static one 9%.", "electronic_dielectric_constant": 6.43, "static_dielectric_constant": 10.0, "mean_born_charges_e": {"As": 1.57, "Ge": 2.36, "Se": -1.16}}, "run_times": ["r²SCAN+rVV10 relaxation, perturbation theory with a field and Allen–Feldman sums in our DFT code, 6 runs (100 atoms): 1,130 to 1,358 s each on 16 vCPUs (AMD EPYC)."]}